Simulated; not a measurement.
{"guest": "Ni", "face": "MnP-type RhSi(011)", "about": "Ni in place of Si, from the face inwards. That bears on whether it gathers at the face of a growing film of RhSi, or is buried in it. The face was cut from the crystal with a = 5.57, b = 3.11, c = 6.39 Å, with Si outermost.", "method": "Plane-wave PAW DFT in VASP 6.6.1, with its usual datasets at 450 eV. rev-vdW-DF2 made the structures, from the proposals of the learned potential PET-MAD. RPBE, BEEF-vdW and r²SCAN+rVV10 are single points on those, with all lengths scaled to each one's own lattice. The face is an ideal one, in a small cell with no other defect, and energies are electronic unless they say otherwise. The slab is Rh32Si32, 9.8 Å thick with its lowest 20 atoms held, in a cell of 0.79 nm² by 23.6 Å. Its k-mesh is 3×3 for structures and 4×4 shifted for energies, which are extrapolated from a Gaussian smearing of 0.2 eV, and have a dipole correction. The slab's runs have no spin, and each state was tested for a magnet from one start in rev-vdW-DF2. Against rev-vdW-DF2's, lengths are +0.8% in RPBE, +0.5% in BEEF-vdW, -0.5% in r²SCAN+rVV10. The guest is counted from ferromagnetic solid Ni, and the atom that it replaces from solid Si, which needn't be in equilibrium with this compound.", "search": "One Si atom was replaced in each of 4 of its planes. At each site, PET-MAD relaxed 32 starts up to 1.5 Å off the site, and DFT the lowest one or two that stayed within 2.4 Å of it and left the other atoms on theirs. Any structure in which whole planes of the film had slid was set aside, even if lower, since these values are for the unfaulted film. The guest may be lower between the atoms, on top of the face, or where a neighbour has filled the site, none of which is sought here, and nor is any barrier.", "known_errors": ["Our check against measurements, mostly quoted ones, had only lone atoms in pure metals, with no halogen and only two on a lattice site. It added the interstitials' zero-point energies. For the deepest H's energy against the enthalpy of solution in the bulk, in 14 cases (H), rev-vdW-DF2 was off by a mean 0.11 eV (24% of their mean size), and by 21% in the changes between them, which met our mark. The first figure is 42% in RPBE, 52% in BEEF-vdW and 23% in r²SCAN+rVV10. For the face's state against the deepest, beside the enthalpy of segregation, in 15 cases (C, S, Si and H), rev-vdW-DF2 was off by a mean 0.29 eV (23% of their mean size), and by 56% in the changes between them, which missed our mark. The first figure is 25% in RPBE, 25% in BEEF-vdW and 30% in r²SCAN+rVV10. Those on a lattice site were off by 0.70 eV (50%) and 0.75 eV (79%), against measurements that we had marked beforehand as weak.", "In random samples, the differences between a case's states and tops moved by a mean 0.01 eV (1% of their mean size) and at most 0.10 eV, in 174 cases, with two more k-points each way in rev-vdW-DF2. Lone atoms' formation energies then moved by a mean 0.01 eV (1% of their mean size) and at most 0.14 eV, in 171 cases. The Bader charges' grid wasn't tested.", "Our DFT code, a second code with its own datasets, differed on the energies between states and tops by a mean 0.02 eV (1% of their mean size) and at most 0.14 eV, in 122 cases, and in r²SCAN+rVV10 by a mean 0.02 eV (1% of their mean size) and at most 0.15 eV, in 122 cases. It didn't repeat the formation energies.", "On lattice sites, a larger slab moved those differences in rev-vdW-DF2 by a mean 0.11 eV (13% of their mean size) and at most 0.53 eV, in 18 cases, and the formation energies by a mean 0.09 eV (5% of their mean size) and at most 0.59 eV, in 20 cases.", "Between the atoms, a larger slab moved those differences in rev-vdW-DF2 by a mean 0.08 eV (4% of their mean size) and at most 0.37 eV, in 9 cases, and the formation energies by a mean 0.05 eV (4% of their mean size) and at most 0.20 eV, in 9 cases.", "With three times the starts, on the same potential, 1 of 119 states and 1 of 15 tops were new or over 0.05 eV lower."], "sites": [{"site_under_the_outermost_atoms_Å": 0.0, "the_guest_lies": "in the site", "formation_energy_eV": {"rev-vdW-DF2": 2.25, "RPBE": 2.12, "BEEF-vdW": 2.03, "r²SCAN+rVV10": 2.5, "range": "0.47 eV, 21% of their mean size", "signs": "agree"}, "energy_over_that_at_4.2_Å_eV": {"rev-vdW-DF2": -0.42, "RPBE": -0.47, "BEEF-vdW": -0.49, "r²SCAN+rVV10": -0.38, "range": "0.11 eV, 25% of their mean size", "signs": "agree"}, "in_rev-vdW-DF2": {"move_off_the_site_Å": 0.29, "height_over_the_clean_face's_outermost_atoms_Å": 0.23, "nearest_neighbours_Å": {"Si": [2.37], "Rh": [2.49, 2.52, 2.57, 2.59]}, "bader_charge_e": 0.03, "largest_move_of_a_film_atom_Å": 0.16, "it_and_its_neighbours_Å": "Ni 0.00 0.00 0.23; Si -1.16 -1.42 -1.27; Rh -2.25 0.64 -0.62; Rh 1.19 -1.92 -0.89; Rh 2.36 0.60 -0.60; Rh -0.06 2.38 -0.80"}}, {"site_under_the_outermost_atoms_Å": 1.4, "the_guest_lies": "in the site", "formation_energy_eV": {"rev-vdW-DF2": 2.49, "RPBE": 2.4, "BEEF-vdW": 2.34, "r²SCAN+rVV10": 2.71, "range": "0.37 eV, 15% of their mean size", "signs": "agree"}, "energy_over_that_at_4.2_Å_eV": {"rev-vdW-DF2": -0.18, "RPBE": -0.19, "BEEF-vdW": -0.17, "r²SCAN+rVV10": -0.17, "range": "0.02 eV, 11% of their mean size", "signs": "agree"}, "in_rev-vdW-DF2": {"move_off_the_site_Å": 0.14, "height_over_the_clean_face's_outermost_atoms_Å": -1.47, "nearest_neighbours_Å": {"Si": [2.3, 2.67], "Rh": [2.49, 2.52, 2.52, 2.54, 2.56, 2.61]}, "bader_charge_e": -0.07, "largest_move_of_a_film_atom_Å": 0.2, "it_and_its_neighbours_Å": "Ni 0.00 0.00 -1.47; Si 1.18 1.46 -0.15; Rh 1.10 0.47 -3.66; Rh -1.10 2.06 -0.52; Rh -2.36 -0.55 -0.75; Rh 2.37 -0.51 -0.70; Rh 0.17 -2.34 -0.47; Rh -1.09 -1.39 -3.39; Si 0.10 2.45 -2.53"}}, {"site_under_the_outermost_atoms_Å": 2.6, "the_guest_lies": "in the site", "formation_energy_eV": {"rev-vdW-DF2": 2.69, "RPBE": 2.57, "BEEF-vdW": 2.47, "r²SCAN+rVV10": 2.86, "range": "0.39 eV, 15% of their mean size", "signs": "agree"}, "energy_over_that_at_4.2_Å_eV": {"rev-vdW-DF2": 0.02, "RPBE": -0.02, "BEEF-vdW": -0.04, "r²SCAN+rVV10": -0.03, "range": "0.06 eV, of values near zero", "signs": "too near zero to tell"}, "in_rev-vdW-DF2": {"move_off_the_site_Å": 0.23, "height_over_the_clean_face's_outermost_atoms_Å": -2.48, "nearest_neighbours_Å": {"Si": [2.42, 2.44, 2.56], "Rh": [2.47, 2.51, 2.54, 2.55, 2.58, 2.74]}, "bader_charge_e": -0.05, "largest_move_of_a_film_atom_Å": 0.31, "it_and_its_neighbours_Å": "Ni 0.00 0.00 -2.48; Si 2.08 0.75 -1.50; Si 1.01 1.48 -4.14; Rh -0.18 1.23 -0.34; Rh 2.14 -0.62 -3.64; Rh -1.40 -1.33 -0.83; Rh -1.23 2.07 -3.32; Si 0.83 -0.92 -0.24; Rh -0.12 -2.43 -3.33; Rh -2.48 -0.48 -3.53"}}, {"site_under_the_outermost_atoms_Å": 4.2, "the_guest_lies": "in the site", "formation_energy_eV": {"rev-vdW-DF2": 2.67, "RPBE": 2.59, "BEEF-vdW": 2.51, "r²SCAN+rVV10": 2.88, "range": "0.37 eV, 14% of their mean size", "signs": "agree"}, "in_rev-vdW-DF2": {"move_off_the_site_Å": 0.23, "height_over_the_clean_face's_outermost_atoms_Å": -4.25, "nearest_neighbours_Å": {"Si": [2.38, 2.39], "Rh": [2.51, 2.51, 2.52, 2.54, 2.62, 2.66]}, "bader_charge_e": -0.07, "largest_move_of_a_film_atom_Å": 0.28, "it_and_its_neighbours_Å": "Ni 0.00 0.00 -4.25; Si -1.05 -1.53 -2.76; Si -2.01 -0.78 -5.27; Rh 0.14 -1.30 -6.39; Rh -2.22 0.62 -3.24; Rh 1.20 -2.12 -3.58; Rh 0.03 2.43 -3.50; Rh 2.43 0.45 -3.35; Rh 1.40 1.24 -6.13"}}], "run_times": ["rev-vdW-DF2 single points on a crystal at several volumes in VASP, 3 runs (1 to 8 atoms): 356 to 872 s each on 16 vCPUs (AMD EPYC).", "RPBE single points on a crystal at several volumes in VASP, 3 runs (1 to 8 atoms): 23 to 295 s each on 16 vCPUs (AMD EPYC).", "BEEF-vdW single points on a crystal at several volumes in VASP, 3 runs (1 to 8 atoms): 380 to 846 s each on 16 vCPUs (AMD EPYC).", "r²SCAN+rVV10 single points on a crystal at several volumes in VASP, 3 runs (1 to 8 atoms): 106 to 819 s each on 16 vCPUs (AMD EPYC).", "a search with the learned potential PET-MAD, 5 runs (64 atoms): 42 to 96 s each on 16 vCPUs (AMD EPYC).", "rev-vdW-DF2 relaxation of a slab in VASP, with the learned potential PET-MAD choosing the steps, 7 runs (64 atoms): 746 to 1,719 s each on 16 vCPUs (AMD EPYC, Intel Xeon).", "rev-vdW-DF2 single point on a slab in VASP, with Bader's charges by critic2, 6 runs (64 atoms): 499 to 1,056 s each on 16 vCPUs (AMD EPYC, Intel Xeon).", "RPBE, BEEF-vdW and r²SCAN+rVV10 single points on a slab in VASP, 5 runs (64 atoms): 2,163 to 5,859 s each on 16 vCPUs (AMD EPYC, Intel Xeon).", "rev-vdW-DF2 test for spin in VASP, 5 runs (64 atoms): 1,634 to 10,526 s each on 16 vCPUs (AMD EPYC, Intel Xeon)."]}